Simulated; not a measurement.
{"property": "energy of a planar fault", "host": "ZnS", "host_structure": "wurtzite", "fault": "inversion domain boundary of the type IDB* on (1 0 -1 0)", "series": ["The inversion domain boundary of the type IDB* on (1 0 -1 0) in wurtzite crystals", "Planar faults in wurtzite ZnS"], "definition": "The energy is the excess over the perfect crystal, for each unit of the fault's area. The two elements change places across the boundary, and one side is shifted by c/2, so that as built no like atoms bond. As it relaxed, its two sides moved 0.3 Å sideways from the ideal structure's.", "method": "r²SCAN, with plane waves and PAW, in a periodic cell of 72 atoms with no vacuum, and two boundaries in its 59 Å. The learned potential PET-MAD relaxed 4 shaken starts, and 4 in cells doubled in the plane. r²SCAN relaxed the ideal structure, the potential's lowest and a shake of the best, with the atoms and the cell's third vector free. No atom was added or removed. The plane waves faded out smoothly about a cutoff of 360 eV, with Gaussian smearing of 0.01 eV, and energies are taken to zero width. It was relaxed on 7×5×1 k-points, and its energy is on 12×8×1. The DFT code's search for lower electronic states ran on each final structure, and included magnetic ones. HSE06, PBEsol and LDA repeated it as single points on r²SCAN's structures, at 300, 300 and 300 eV. The structures were scaled by 0.994 for PBEsol and 0.983 for LDA, which brings the pure host to that functional's own volume. HSE06 took the coarser mesh, and its energies add r²SCAN's change from that to the finer one. TASK gave band edges alone. There is no spin–orbit coupling, and no vibration or temperature. Neighbours are listed out to 2.85 Å, or to 1.22 times the nearest one's distance if that is more.", "known_errors": "Boundaries of this sort haven't been checked against measurements. Cells half as long again moved 14 faults' energies by 1.2 mJ/m² (0.5%) on average, and at most by 9 (2.5%). A search with about three times the starts changed none of 19 boundaries drawn at random.", "fault_energy_mJ_per_m2": {"r2SCAN": 155, "HSE06": 146, "PBEsol": 156, "LDA": 179}, "agreement": "The methods agree on the sign. They span 33, or 21% of their mean size.", "band_edges": {"about": "These are one-electron levels of the repeated cell, with no exciton. Each shift is from the perfect crystal's edge, aligned by the atoms' potentials midway between faults, and a narrowing over the gap means that the bands overlap. r²SCAN looked for the edges at the crystal's valleys and along lines of the plane's zone, and the other functionals took its best k-points, which are in the cell's first two reciprocal vectors. A share is a level's within 4 Å of a fault's middle, where 22% of the atoms lie. A level that the fault binds weakly or repels depends on the faults' spacing. A shift away from the gap comes from the repetition, and a lone fault has none. Against 12 measured falls of an exciton's energy at stacking faults, HSE06's narrowing had a median error of 23% (0.03 eV). It was within 15% for six of seven faults in 4H-SiC and 78% too large for the (4,1) fault, and 31 to 52% too small in GaN, ZnO and GaAs. Other boundaries' levels weren't checked. Cells half as long again moved five narrowings by 0.02 eV (14%) on average, and more than doubled 3C-SiC's, which is polar.", "HSE06": {"perfect_gap_eV": 3.443, "narrowing_eV": -0.019, "last_filled_level": {"shift_eV": -0.003, "share_near_a_fault": 0.19, "k_in_the_plane": [0.0, 0.0]}, "first_empty_level": {"shift_eV": 0.016, "share_near_a_fault": 0.2, "k_in_the_plane": [0.0, 0.0]}}, "r2SCAN": {"perfect_gap_eV": 2.784, "narrowing_eV": -0.016, "last_filled_level": {"shift_eV": -0.001, "share_near_a_fault": 0.21, "k_in_the_plane": [0.0, 0.0]}, "first_empty_level": {"shift_eV": 0.016, "share_near_a_fault": 0.2, "k_in_the_plane": [0.0, 0.0]}}, "TASK": {"perfect_gap_eV": 4.0, "narrowing_eV": -0.02, "last_filled_level": {"shift_eV": 0.0, "share_near_a_fault": 0.21, "k_in_the_plane": [0.0, 0.0]}, "first_empty_level": {"shift_eV": 0.02, "share_near_a_fault": 0.18, "k_in_the_plane": [0.0, 0.0]}}, "agreement_on_the_narrowing": "The methods agree on the sign. They span 0.004, or 22% of their mean size."}, "at_the_fault_r2SCAN": {"energy_for_each_cell_of_the_plane_meV": 230.3, "area_of_that_cell_ang2": 23.78, "on_the_coarser_mesh_mJ_per_m2": 155, "expansion_along_the_normal_ang": 0.074, "nearest_inequivalent_atoms": [{"element": "Zn", "height_ang": -4.44, "neighbours_ang": "3 S at 2.334, 1 S at 2.338", "bader_charge_e": 0.98}, {"element": "S", "height_ang": -4.42, "neighbours_ang": "3 Zn at 2.334, 1 Zn at 2.342", "bader_charge_e": -0.98}, {"element": "S", "height_ang": -2.25, "neighbours_ang": "2 Zn at 2.313, 1 Zn at 2.333, 1 Zn at 2.338", "bader_charge_e": -0.97}, {"element": "Zn", "height_ang": -2.21, "neighbours_ang": "2 S at 2.315, 1 S at 2.333, 1 S at 2.342", "bader_charge_e": 0.98}, {"element": "Zn", "height_ang": -1.2, "neighbours_ang": "2 S at 2.313, 2 S at 2.357", "bader_charge_e": 0.98}, {"element": "S", "height_ang": -1.14, "neighbours_ang": "2 Zn at 2.315, 2 Zn at 2.357", "bader_charge_e": -0.99}]}, "starts_on_the_coarser_mesh_r2SCAN": [{"start": "the ideal structure", "atoms": 72, "energy_mJ_per_m2": 155, "sideways_move_from_the_ideal_ang": 0.26, "ended": "as the one given"}, {"start": "the potential's lowest", "atoms": 72, "energy_mJ_per_m2": 155, "sideways_move_from_the_ideal_ang": 0.26}, {"start": "a shake of the best", "atoms": 72, "energy_mJ_per_m2": 155, "sideways_move_from_the_ideal_ang": 0.26}], "perfect_crystal_r2SCAN": {"space_group": "P6_3mc (186)", "unstrained_cell_to_which_the_indices_refer": {"a_ang": 3.807, "b_ang": 3.807, "c_ang": 6.246, "alpha": 90.0, "beta": 90.0, "gamma": 120.0}, "bulk_modulus_at_fixed_shape_and_sites_GPa": 78, "unstrained_gap_eV": 2.78, "atoms": [{"element": "Zn", "neighbours_ang": "4 S at 2.335", "bader_charge_e": 0.98}, {"element": "S", "neighbours_ang": "4 Zn at 2.335", "bader_charge_e": -0.98}]}, "structure_r2SCAN": {"space_group": "Pnnm (58)", "cell_ang": [[3.807, 0.0, 0.0], [0.0, 6.246, 0.0], [0.0, 0.0, 59.493]], "atoms_ang": ["Zn 0.000 6.107 1.022", "S 0.000 3.769 1.020", "Zn 1.903 2.983 2.119", "S 1.903 0.646 2.121", "Zn 1.903 6.107 4.320", "S 1.903 3.770 4.316", "Zn 0.000 2.983 5.414", "S 0.000 0.645 5.420", "Zn 0.000 6.110 7.621", "S 0.000 3.771 7.610", "Zn 1.903 2.979 8.702", "S 1.903 0.645 8.723", "Zn 1.903 6.114 10.933", "S 1.903 3.781 10.898", "Zn 0.000 2.985 11.943", "S 0.000 0.627 12.009", "S 0.000 3.264 14.284", "Zn 0.000 0.907 14.350", "S 1.903 6.357 15.395", "Zn 1.903 4.024 15.361", "S 1.903 3.247 17.571", "Zn 1.903 0.912 17.592", "S 0.000 6.367 18.683", "Zn 0.000 4.028 18.672", "S 0.000 3.246 20.873", "Zn 0.000 0.909 20.880", "S 1.903 6.368 21.977", "Zn 1.903 4.030 21.973", "S 1.903 3.246 24.172", "Zn 1.903 0.908 24.175", "S 0.000 6.369 25.273", "Zn 0.000 4.031 25.272", "S 0.000 3.246 27.470", "Zn 0.000 0.908 27.471", "S 1.903 6.369 28.570", "Zn 1.903 4.031 28.569", "S 1.903 3.245 30.767", "Zn 1.903 0.908 30.768", "S 0.000 6.369 31.868", "Zn 0.000 4.031 31.865", "S 0.000 3.245 34.063", "Zn 0.000 0.907 34.067", "S 1.903 6.369 35.167", "Zn 1.903 4.032 35.160", "S 1.903 3.244 37.357", "Zn 1.903 0.905 37.368", "S 0.000 6.370 38.469", "Zn 0.000 4.035 38.448", "S 0.000 3.233 40.645", "Zn 0.000 0.901 40.679", "S 1.903 6.387 41.756", "Zn 1.903 4.030 41.690", "Zn 1.903 6.108 44.097", "S 1.903 3.750 44.031", "Zn 0.000 2.991 45.107", "S 0.000 0.658 45.142", "Zn 0.000 6.102 47.338", "S 0.000 3.768 47.317", "Zn 1.903 2.986 48.419", "S 1.903 0.647 48.429", "Zn 1.903 6.106 50.626", "S 1.903 3.768 50.620", "Zn 0.000 2.984 51.720", "S 0.000 0.646 51.724", "Zn 0.000 6.106 53.921", "S 0.000 3.769 53.919", "Zn 1.903 2.984 55.018", "S 1.903 0.646 55.020", "Zn 1.903 6.107 57.218", "S 1.903 3.769 57.216", "Zn 0.000 2.984 58.315", "S 0.000 0.646 58.317"]}, "run_times": ["r²SCAN relaxation of the perfect crystal, in the DFT code (4 atoms): 10 s on 8 vCPUs (AMD EPYC).", "a search of a boundary's structures on the learned potential PET-MAD (72 atoms): 49 s on 16 vCPUs (AMD EPYC).", "r²SCAN relaxation of a fault, with single points of it and of the perfect crystal, in the DFT code (72 atoms): 704 s on 16 vCPUs (Intel Xeon).", "HSE06 single points on r²SCAN's structures, in the DFT code (72 atoms): 423 s on 32 vCPUs (Intel Xeon).", "PBEsol search for the perfect crystal's volume, in the DFT code (4 atoms): 4 s on 8 vCPUs (AMD EPYC).", "PBEsol single points on r²SCAN's structures, in the DFT code, 2 runs (72 atoms): 102 to 137 s each on 16 vCPUs (AMD EPYC, Intel Xeon).", "LDA search for the perfect crystal's volume, in the DFT code (4 atoms): 4 s on 8 vCPUs (AMD EPYC).", "LDA single points on r²SCAN's structures, in the DFT code, 2 runs (72 atoms): 75 to 156 s each on 16 vCPUs (Intel Xeon).", "TASK single points on r²SCAN's structures, in the DFT code (72 atoms): 149 s on 32 vCPUs (AMD EPYC 9755).", "TASK single points on r²SCAN's structures, in the DFT code (72 atoms): 376 s on 16 vCPUs (Intel Xeon)."]}